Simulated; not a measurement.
{"formula": "TlBSe3", "space_group": "Cc", "property": "electric field gradients and quadrupole couplings", "method": {"name": "r²SCAN", "program": "dft", "known_error": "In our tests on 74 crystals, 83 quadrupole couplings of various elements lay typically 10% from the measured ones, and within 25% four times in five, though small ones can be far off."}, "notes": ["The gradients are for atoms at rest. Vzz is the tensor's principal value of largest size. A coupling is the size of eQVzz/h, for the isotope's tabulated quadrupole moment Q (Stone, IAEA, INDC(NDS)-0833, 2021). A site's number counts its element's sites in the structure's order.", "Spin–orbit coupling is left out, which can move the gradients at and beside Tl. In our tests it moved some heavy elements' by next to nothing, and Bi's in Bi₂Se₃ by over half.", "We haven't compared a gradient at Tl with measurement, so the known error doesn't cover it."], "caution": "Some of these results are doubtful; see the notes after them.", "values": {"sites": {"Tl": {"Vzz_1e21_V_per_m2": 4.33, "asymmetry": 0.93}, "B": {"Vzz_1e21_V_per_m2": -0.31, "asymmetry": 0.52, "Vzz_axis": "at 31° to its shortest bond (to Se)", "isotope": "11B", "quadrupole_coupling_size_MHz": 0.303, "highest_NQR_line_MHz": 0.158}, "Se1": {"Vzz_1e21_V_per_m2": -26.7, "asymmetry": 0.84}, "Se2": {"Vzz_1e21_V_per_m2": 48.9, "asymmetry": 0.81}, "Se3": {"Vzz_1e21_V_per_m2": 47.8, "asymmetry": 0.83}}}, "structure": {"cell": {"a": 7.366, "b": 12.324, "c": 6.207, "beta": 116.77}, "sites": [["Tl", "4a", 0, 0.169, 0], ["B", "4a", 0.0341, 0.4774, 0.5981], ["Se", "4a", 0.208, 0.4481, 0.9583], ["Se", "4a", 0.2748, 0.066, 0.5415], ["Se", "4a", 0.4214, 0.1643, 0.9096]], "relaxed_in": "r²SCAN", "starting_structure": "a measured one from the Crystallography Open Database"}, "ground_state": {"method": "r²SCAN", "program": "dft", "energy_above_hull_meV_per_atom": 5, "magnetic_order": "none"}, "notes_on_the_results": {"notes": ["By Löwdin's projections, B's p orbital along the axis of Vzz holds 0.81 electrons, and the two across it 0.78 each on average. These counts move charge from anions to cations, so they compare only between sites with like neighbours, and to about 0.03 electron. In our tests an imbalance of under 0.2 electron followed the gradient poorly.", "Where the asymmetry is near 1, Vzz's sign and axis say little.", "The remaining notes are on the crystal's structure and ground state.", "An estimate puts this formula's other structure higher. It rests on a stored DFT result in the DFT code's r²SCAN+rVV10, shifted by a fit to the scale of the DFT code's r²SCAN. Only the shift depends on a structure that a learned potential relaxed.", "Without spin–orbit coupling, a narrow gap in r²SCAN of a compound of Sb, Te, Hg or Tl can be too wide as well as too narrow."]}, "run_times": {"this_property": ["r²SCAN single point with electric field gradients (10 atoms, 150 k-points): 23 s on 4 vCPUs (AMD EPYC).", "r²SCAN single point (10 atoms, 150 k-points): 35 s on 4 vCPUs (AMD EPYC).", "Together these used 3.9 vCPU-minutes."]}}